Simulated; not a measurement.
{"formula": "CaPdO3", "space_group": "R-3", "property": "refractive index and optical absorption", "method": {"name": "r²SCAN by independent particles, moved to HSE06's gap, without excitons, local fields, phonons or spin–orbit coupling", "program": "dft", "known_error": "In our tests on 54 crystals with direct gaps over 1.2 eV, it missed the refractive index measured below the gap by 3% on average, while Abbe numbers were about a quarter too high, and absorption near the edge was often only half the measured."}, "notes": ["If this gap lies between the filled and the empty d levels of Pd, excitations within that shell can absorb light far below it.", "The onsets share the error of HSE06's gap. We have no test on such crystals, and in our tests on nine compounds of Pd, Pt or Ir without moments, none an oxide, fluoride or chloride, HSE06 missed the measured gap by 0.3 eV on average, either way.", "Coordinates of k are in the reciprocal axes of the conventional cell.", "The remaining notes are on the crystal's structure and ground state.", "In our tests on compounds of Rh, Ir, Pd, Pt or Au with oxygen or a halogen, the gap in r²SCAN was typically 30 to 50% narrower than HSE06's, which may itself be too wide."], "structure": {"cell": {"a": 5.376, "c": 15.023}, "sites": [["Ca", "6c", 0, 0, 0.1368], ["Pd", "6c", 0, 0, 0.3383], ["O", "18f", 0.0165, 0.3818, 0.9267]], "relaxed_in": "r²SCAN", "starting_structure": "a calculated one from the Open Quantum Materials Database"}, "values": {"refractive_index_at_long_wavelengths": 2.4, "electronic_permittivity": 5.78, "refractive_index_at_589_nm": 2.57, "refractive_index_at_589_nm_by_polarisation": {"across c": 2.65, "along c": 2.4}, "birefringence_at_long_wavelengths": 0.2, "birefringence_at_589_nm": 0.242, "abbe_number": 10, "onset_of_direct_absorption_at_1_per_μm_eV": 3.07, "onset_above_band_gap_eV": 0.03, "onset_of_direct_absorption_at_10_per_μm_eV": 3.23, "direct_absorption_at_589_nm_per_μm": 0, "efficiency_of_an_ideal_solar_cell_0.5_μm_thick_by_direct_absorption_percent": 3.8}, "ground_state": {"method": "r²SCAN", "program": "dft", "energy_above_hull_meV_per_atom": 70, "magnetic_order": "none"}, "notes_on_the_results": {"notes": ["Every transition is moved up by 1.38 eV, which makes the least direct gap 3.07 eV, as in HSE06. The band gap in HSE06 is 3.04 eV, and without phonons nothing is absorbed between the two.", "The transition across r²SCAN's least direct gap, at a point near k = (0.22, 0.39, 0), is weak: its Kane energy 2|p|²/m is 0.04 eV, as a mean over polarisations (0.02 across c and 0.07 along c). The first transition at that point whose mean Kane energy is 1 eV or more lies 2.37 eV higher.", "Up to 10 eV, the mean ε₂, smoothed by 0.1 eV, has peaks of 17 at 5.8 eV, 2.3 at 7.6 eV and 2.8 at 8.4 eV.", "Sunlight (AM1.5G) offers 1.7 mA/cm² above the band gap of 3.04 eV, of which a film 500 nm thick on a mirror, with no reflection at its front, absorbs 1.5. With only the radiative loss of a perfect absorber with that gap, a film's efficiency would be 3.8%.", "The remaining notes are on the crystal's structure and ground state.", "The crystal lies 70 meV per atom above another structure of this formula, one built by analogy with a form of CaRhO₃, in space group P2_1/m."]}, "run_times": {"this_property": ["HSE06 single point with band energies (10 atoms, 81 k-points, bands at 6 k-points): 23 s on 16 vCPUs (Intel Xeon).", "r²SCAN single point with independent-particle optics (10 atoms, 162 k-points, 81-point k-mesh for the optics, 95 bands, k·p interpolation between the k-points): 38 s on 4 vCPUs (Intel Xeon).", "r²SCAN single point with independent-particle optics (10 atoms, 162 k-points, 1 k-point for the optics, 35 empty bands): 16 s on 4 vCPUs (Intel Xeon).", "Together these used 9.7 vCPU-minutes."]}}